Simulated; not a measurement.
{"formula": "GaAsO4", "space_group": "P3_121", "property": "the elastic constants, and the bulk, shear and Young's moduli", "method": {"name": "small strains, starting from the crystal as relaxed in r²SCAN+D4", "program": "our DFT code", "run_in": "r²SCAN+D4", "as_run": ["Our DFT code strained the relaxed crystal, in r²SCAN+D4."], "by_quantity": ["bulk modulus: r²SCAN+D4, Hill's mean"], "in_general": "The cell is strained slightly along each independent direction, its atoms are relaxed, and the elastic constants are read from the stresses, in the ground state's own method and magnetic order. The moduli are Hill's means for a dense polycrystal at 0 K. They say how a perfect crystal gives at first, and nothing of when it yields or breaks. Our DFT code, VASP or ABINIT gives the forces and stresses, and our own scripts fit the constants to them. Outside our DFT code they also relax the atoms, and they correct VASP's stress for its cutoff."}, "notes": ["Our DFT code strained the relaxed crystal, in r²SCAN+D4."], "values": {"bulk_modulus_in_GPa": 40, "shear_modulus_in_GPa": 23, "Young's_modulus_in_GPa": 57}, "structure": {"cell": {"a": 4.947, "c": 11.394}, "sites": [["Ga", "3a", 0.4483, 0, "1/3"], ["As", "3b", 0.4456, 0, "5/6"], ["O", "6c", 0.0737, 0.6781, 0.2845], ["O", "6c", 0.0936, 0.7006, 0.7961]], "relaxed_in": "r²SCAN+D4", "starting_structure": "a measured one from the Crystallography Open Database"}, "notes_on_the_results": {"notes": ["Elastic constants in GPa (atoms relaxed under strains of about 1%, x along a and y in the plane of a and b): C₁₁ = 56.7, C₁₂ = 24.4, C₁₃ = 25.5, C₃₃ = 106, C₄₄ = 27.9, C₁₄ = −1.9.", "A polycrystal, by Hill's mean: bulk modulus 39.6 GPa, shear modulus 22.8 GPa, Young's modulus 57.5 GPa, Poisson's ratio 0.26.", "A scan of these strained cells with the program dftd4 found no sharp step in D4."]}, "run_times": {"this_calculation": ["Our DFT code, r²SCAN+D4 relaxation in a fixed cell for the elastic constants, 5 runs (18 atoms, 72 k-points): from 6 s (2 steps) to 16 s (6 steps) on 16 vCPUs, summing to 63 s.", "dftd4, D4 dispersion coefficients under strain (18 atoms): 2 s on 4 vCPUs (Intel Xeon).", "Together these used 17 vCPU-minutes."]}}